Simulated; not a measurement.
{"material": "amorphous Y₀.₈Si₀.₂O₁.₆ on monolayer MoSe₂", "family": "amorphous insulators on monolayer channels", "design": {"channel": "MoSe2", "host": "Y", "guest": "Si", "share": 0.2, "nitrogen": 0}, "what": "one periodic stack of amorphous Y₀.₈Si₀.₂O₁.₆ and monolayer MoSe₂, with two interfaces", "formula": "Mo12Y36H8O76Se24Si9", "method": "A stack is periodic, with one perfect trigonal prismatic sheet of 12 formula units between the two faces of a film of the insulator. The film was melted and quenched alone by the learned potential PET-MAD, with every mass set to 25 u, and four hydrogens on each face, which extra anions balance (two H₂O in an oxide). Restraints kept it within 21 Å, the anions apart, and each hydrogen on an anion near its face. That potential, with D3's dispersion, laid the sheet on the film and set the stack's height. Then r²SCAN+rVV10 relaxed its atoms for up to about eight steps at Γ, and r²SCAN at one other k-point lined up the sheet and the film's middle by the potentials at their atoms. The insulator's edges are medians over 6 cells of the glass alone, which PET-MAD quenched and r²SCAN relaxed. They are from PBE0 with 1/ε∞ of exact exchange, in one snapshot of PET-MAD's zero-point and 300 K vibrations. The sheet is cut from the 2H crystal, as r²SCAN+rVV10 relaxes that. Its edges are the free sheet's in HSE06, each moved as spin–orbit coupling moves r²SCAN's. The code is our DFT code, but for the crystal, the spin–orbit shifts and the glass's ε∞, which are VASP's.", "check_against_measurements": {"summary": "This method failed its check, against 20 barriers for holes by photoemission on MoS₂ and WS₂ of one or more layers. A change of insulator was 1.31 eV off (root mean square), where 0.5 was allowed and predicting no change gives 1.28. The values were 1.0 eV off, and the worst, one each of TiO₂ and ZnO, 2.5 eV. Three changes of channel on silica were 0.95 eV off, against 0.57. Six conduction edges by internal photoemission were from 0.4 eV too low to 1.4 eV too high. These figures are from before hydrogen was tethered to the anions in the melt. The channel's gap, which the barrier for electrons subtracts, is unchecked, as are the density, the permittivity and the bonds.", "properties": {}}, "caveats": ["The barriers rest on the dipoles of the film's faces, which the potential and the assumed amount of hydrogen set, and the standard errors leave that out. The potential feels no long-range field, and nothing keeps a film unpolarised. So a stack's barriers are for the film's middle, between faces whose own can differ by 2 eV. An insulator that is grown on a sheet may meet it quite differently, and its screening of the sheet's gap isn't included.", "A stack has a gap if r²SCAN gives it over 0.3 eV at its one k-point. The others are averaged in, and the mean is unsound if they are the majority.", "By our own rule, a cell is partly crystallised if its cations' strongest Bragg peak is over half a perfect crystal's. Glassy ones have 0.15 to 0.4 of it, and some lie between.", "The hybrid's gaps of these glasses can miss those of real films by about 2 eV either way. Silica's is 9.9 eV against a measured 8.9 (Afanas'ev and Stesmans, 2000).", "The quick quench leaves defects in some films, such as molecules of water, or silicon with under four anions."], "this_stack": {"electron_barrier_ev": 3.035, "hole_barrier_ev": 1.437, "r2scan_gap_at_one_k_point_ev": 1.911}, "mean_of_all_stacks": {"electron_barrier_ev": 2.972, "hole_barrier_ev": 1.5, "percent_with_a_gap": 100.0}, "partly_crystallised": false, "strongest_bragg_peak_of_the_cations": 0.272, "closest_pair_across_without_hydrogen": {"atoms": "Se–O", "angstrom": 2.91}, "hydrogens_on_no_anion": 0, "oxygens_with_two_or_more_hydrogens": 0, "silicons_with_under_four_anions": 0, "quench_ps": 15.0, "structure_from_learned_potential": {"lattice_angstrom": [[11.46, 0.0, 0.0], [-5.73, 9.924, 0.0], [0.0, 0.0, 23.604]], "sites_fractional": [["Mo", 0.1617, 0.6413, 0.0766], ["Se", 0.8245, 0.3069, 0.0059], ["Se", 0.8241, 0.3064, 0.147], ["Mo", 0.3247, 0.9738, 0.0763], ["Se", 0.9922, 0.6378, 0.0074], ["Se", 0.9933, 0.6412, 0.1442], ["Mo", 0.1575, 0.1394, 0.0767], ["Se", 0.8223, 0.8058, 0.0066], ["Se", 0.8249, 0.8076, 0.1449], ["Mo", 0.3243, 0.4727, 0.0765], ["Se", 0.9917, 0.1401, 0.0061], ["Se", 0.9915, 0.1402, 0.1468], ["Mo", 0.4919, 0.808, 0.0766], ["Se", 0.1566, 0.472, 0.0068], ["Se", 0.158, 0.4732, 0.1467], ["Mo", 0.4902, 0.3058, 0.0773], ["Se", 0.1589, 0.9747, 0.0054], ["Se", 0.1572, 0.9723, 0.1463], ["Mo", 0.6575, 0.6382, 0.0765], ["Se", 0.3244, 0.3064, 0.0065], ["Se", 0.3234, 0.3067, 0.1472], ["Mo", 0.8253, 0.9756, 0.0763], ["Se", 0.4919, 0.6396, 0.0066], ["Se", 0.4917, 0.6397, 0.1464], ["Mo", 0.6582, 0.1412, 0.0764], ["Se", 0.3256, 0.8077, 0.0062], ["Se", 0.3261, 0.8084, 0.147], ["Mo", 0.8232, 0.4712, 0.0767], ["Se", 0.4912, 0.1412, 0.0064], ["Se", 0.4908, 0.1393, 0.1467], ["Mo", 0.9928, 0.8082, 0.0748], ["Se", 0.6567, 0.4714, 0.0073], ["Se", 0.6574, 0.473, 0.1471], ["Mo", 0.9899, 0.3057, 0.0768], ["Se", 0.6581, 0.974, 0.0063], ["Se", 0.6585, 0.975, 0.1465], ["O", 0.8922, 0.1091, 0.8186], ["Y", 0.3309, 0.4262, 0.5231], ["Y", 0.3968, 0.5095, 0.8349], ["Y", 0.2502, 0.859, 0.3635], ["Si", 0.0391, 0.2503, 0.4608], ["O", 0.3995, 0.6431, 0.7635], ["Y", 0.3264, 0.5326, 0.3721], ["Y", 0.9268, 0.7317, 0.2534], ["O", 0.0073, 0.2744, 0.6108], ["O", 0.1653, 0.8686, 0.6929], ["Y", 0.7503, 0.7993, 0.3556], ["Y", 0.8343, 0.8916, 0.8149], ["O", 0.5071, 0.448, 0.4722], ["O", 0.0991, 0.0631, 0.365], ["Y", 0.8604, 0.081, 0.5607], ["O", 0.0413, 0.6499, 0.5404], ["O", 0.9433, 0.8816, 0.8899], ["Y", 0.1905, 0.5043, 0.7259], ["O", 0.8907, 0.4104, 0.8494], ["O", 0.3181, 0.487, 0.6609], ["O", 0.7666, 0.4268, 0.7476], ["O", 0.6523, 0.8796, 0.7687], ["O", 0.8945, 0.732, 0.6644], ["O", 0.7653, 0.8627, 0.5797], ["O", 0.3357, 0.9885, 0.7926], ["Y", 0.3985, 1.0, 0.7045], ["O", 0.1925, 0.3708, 0.4483], ["O", 0.3148, 0.0734, 0.415], ["Y", 0.7427, 0.4831, 0.8349], ["O", 0.2009, 0.1222, 0.6413], ["Y", 0.6955, 0.6512, 0.6246], ["O", 0.8961, 0.5257, 0.2627], ["Y", 0.1093, 0.2045, 0.8016], ["Y", 0.9513, 0.586, 0.6992], ["O", 0.0884, 0.7501, 0.8791], ["O", 0.2109, 0.5239, 0.5423], ["O", 0.4561, 0.9569, 0.4267], ["Y", 0.6659, 0.3014, 0.6768], ["O", 0.8492, 0.8042, 0.4405], ["O", 0.7019, 0.1014, 0.6023], ["Y", 0.8012, 0.2321, 0.7925], ["O", 0.6444, 0.9025, 0.383], ["O", 0.6133, 0.6464, 0.7986], ["O", 0.112, 0.7986, 0.4397], ["O", 0.8961, 0.0626, 0.6707], ["O", 0.6191, 0.2336, 0.8423], ["O", 0.562, 0.6114, 0.3634], ["O", 0.9528, 0.2085, 0.4022], ["Si", 0.4629, 0.1071, 0.4377], ["Si", 0.9401, 0.7405, 0.8802], ["Y", 0.3551, 0.3235, 0.6816], ["O", 0.3781, 0.3723, 0.3437], ["O", 0.529, 0.3286, 0.2809], ["Y", 0.1689, 0.8003, 0.5987], ["Y", 0.8955, 0.6274, 0.4728], ["Si", 0.0346, 0.0602, 0.302], ["Y", 0.1303, 0.8417, 0.7887], ["O", 0.8605, 0.3143, 0.3366], ["O", 0.385, 0.0185, 0.3016], ["O", 0.725, 0.6596, 0.2782], ["Y", 0.0996, 0.5557, 0.8577], ["Y", 0.5184, 0.5206, 0.2719], ["O", 0.9156, 0.9076, 0.2909], ["O", 0.162, 0.1125, 0.2602], ["O", 0.6375, 0.1131, 0.7225], ["Si", 0.2736, 0.1052, 0.5849], ["Y", 0.2045, 0.6624, 0.4756], ["O", 0.781, 0.4006, 0.5102], ["O", 0.458, 0.8748, 0.6483], ["O", 0.3425, 0.3355, 0.7772], ["O", 0.3173, 0.6176, 0.8901], ["O", 0.8464, 0.444, 0.6329], ["O", 0.4975, 0.6136, 0.5632], ["O", 0.3773, 0.0555, 0.6095], ["O", 0.1089, 0.632, 0.7717], ["O", 0.2376, 0.6704, 0.3783], ["O", 0.7957, 0.5091, 0.3943], ["O", 0.0042, 0.5049, 0.4393], ["Y", 0.6583, 0.7375, 0.5025], ["Y", 0.5102, 0.9948, 0.5589], ["Y", 0.019, 0.9499, 0.6775], ["O", 0.2225, 0.1441, 0.8619], ["O", 0.0348, 0.1218, 0.4925], ["O", 0.1268, 0.2591, 0.71], ["O", 0.1605, 0.9777, 0.5482], ["Si", 0.9904, 0.2289, 0.6761], ["Y", 0.5799, 0.4324, 0.3901], ["O", 0.0757, 0.755, 0.3123], ["Y", 0.0105, 0.5466, 0.3454], ["Y", 0.6668, 0.9603, 0.6775], ["O", 0.4562, 0.2117, 0.7187], ["O", 0.5009, 0.1467, 0.5034], ["Y", 0.0853, 0.9739, 0.4518], ["Si", 0.5464, 0.8784, 0.4352], ["O", 0.518, 0.4067, 0.8694], ["Y", 0.4137, 0.2001, 0.8123], ["O", 0.5969, 0.7233, 0.6858], ["O", 0.3749, 0.5944, 0.2796], ["O", 0.1413, 0.6106, 0.6502], ["O", 0.9418, 0.3134, 0.7165], ["Si", 0.9766, 0.2737, 0.3377], ["Y", 0.5948, 0.3814, 0.54], ["Si", 0.5619, 0.7191, 0.7531], ["O", 0.0268, 0.9753, 0.7671], ["O", 0.5741, 0.42, 0.6335], ["O", 0.8951, 0.7078, 0.8107], ["Y", 0.3189, 0.1702, 0.3216], ["O", 0.3253, 0.8031, 0.5471], ["O", 0.9645, 0.1548, 0.2971], ["O", 0.1156, 0.415, 0.3313], ["O", 0.6347, 0.9415, 0.4943], ["O", 0.8232, 0.6094, 0.9109], ["O", 0.5787, 0.2303, 0.4016], ["O", 0.3501, 0.2564, 0.5585], ["O", 0.4465, 0.7172, 0.449], ["Y", 0.8066, 0.3161, 0.4317], ["Y", 0.9776, 0.4398, 0.5674], ["Y", 0.3585, 0.6592, 0.6103], ["O", 0.738, 0.6119, 0.537], ["O", 0.9314, 0.2692, 0.5012], ["O", 0.1671, 0.4198, 0.8167], ["H", 0.8175, 0.4378, 0.2628], ["H", 0.2925, 0.5646, 0.2589], ["H", 0.4787, 0.0466, 0.2966], ["H", 0.5786, 0.2989, 0.2579], ["H", 0.1678, 0.0703, 0.8872], ["H", 0.5229, 0.3954, 0.9097], ["H", 0.3707, 0.6984, 0.9116], ["H", 0.6229, 0.2135, 0.8818]]}, "structure_after_r2scan": {"lattice_angstrom": [[11.46, 0.0, 0.0], [-5.73, 9.924, 0.0], [0.0, 0.0, 23.604]], "sites_fractional": [["Mo", 0.1614, 0.6213, 0.0762], ["Se", 0.8249, 0.2866, 0.0061], ["Se", 0.8249, 0.2877, 0.1475], ["Mo", 0.3246, 0.9541, 0.0767], ["Se", 0.9931, 0.618, 0.0055], ["Se", 0.9945, 0.6232, 0.1443], ["Mo", 0.1577, 0.1205, 0.0766], ["Se", 0.8224, 0.7875, 0.0057], ["Se", 0.826, 0.7887, 0.1442], ["Mo", 0.3245, 0.4533, 0.0765], ["Se", 0.9923, 0.1217, 0.0055], ["Se", 0.9918, 0.1206, 0.1474], ["Mo", 0.4931, 0.7886, 0.0767], ["Se", 0.1572, 0.452, 0.0061], ["Se", 0.1587, 0.454, 0.1474], ["Mo", 0.4912, 0.2873, 0.0773], ["Se", 0.1602, 0.9563, 0.0048], ["Se", 0.1565, 0.9527, 0.1466], ["Mo", 0.6587, 0.6191, 0.0759], ["Se", 0.3251, 0.2873, 0.0063], ["Se", 0.3241, 0.2872, 0.1477], ["Mo", 0.8256, 0.9563, 0.076], ["Se", 0.4921, 0.6203, 0.0061], ["Se", 0.4931, 0.62, 0.1462], ["Mo", 0.6583, 0.121, 0.0769], ["Se", 0.3266, 0.7893, 0.0064], ["Se", 0.3263, 0.7882, 0.1473], ["Mo", 0.8251, 0.4534, 0.0763], ["Se", 0.4917, 0.1216, 0.0064], ["Se", 0.491, 0.1202, 0.1476], ["Mo", 0.9929, 0.7885, 0.0736], ["Se", 0.6575, 0.4517, 0.0063], ["Se", 0.6591, 0.4539, 0.1474], ["Mo", 0.9914, 0.2869, 0.0771], ["Se", 0.6584, 0.9552, 0.0058], ["Se", 0.6595, 0.9552, 0.1473], ["O", 0.8884, 0.1124, 0.8177], ["Y", 0.3319, 0.4311, 0.5227], ["Y", 0.3919, 0.512, 0.8334], ["Y", 0.2514, 0.8663, 0.3644], ["Si", 0.041, 0.2585, 0.4602], ["O", 0.3955, 0.6495, 0.7639], ["Y", 0.3309, 0.5417, 0.3734], ["Y", 0.9273, 0.7318, 0.254], ["O", 0.0028, 0.277, 0.61], ["O", 0.16, 0.8709, 0.6917], ["Y", 0.7558, 0.8079, 0.3551], ["Y", 0.8317, 0.896, 0.8142], ["O", 0.5068, 0.4515, 0.4717], ["O", 0.101, 0.067, 0.3642], ["Y", 0.8562, 0.0849, 0.5592], ["O", 0.0427, 0.6554, 0.5403], ["O", 0.9414, 0.8866, 0.8906], ["Y", 0.187, 0.508, 0.7244], ["O", 0.8869, 0.4156, 0.849], ["O", 0.3196, 0.4935, 0.6617], ["O", 0.766, 0.4319, 0.7475], ["O", 0.6493, 0.8825, 0.7688], ["O", 0.8862, 0.7338, 0.6672], ["O", 0.7676, 0.8679, 0.5795], ["O", 0.3294, 0.993, 0.7917], ["Y", 0.3954, 0.0061, 0.7044], ["O", 0.1939, 0.3814, 0.4481], ["O", 0.3176, 0.0806, 0.4155], ["Y", 0.7394, 0.488, 0.8341], ["O", 0.1982, 0.1249, 0.6421], ["Y", 0.6908, 0.6543, 0.6244], ["O", 0.8962, 0.5273, 0.2628], ["Y", 0.1046, 0.2077, 0.8], ["Y", 0.9477, 0.5896, 0.6979], ["O", 0.0858, 0.7546, 0.8786], ["O", 0.2123, 0.529, 0.5428], ["O", 0.4592, 0.9637, 0.4273], ["Y", 0.6632, 0.3059, 0.6769], ["O", 0.8509, 0.8109, 0.4404], ["O", 0.7001, 0.1061, 0.6028], ["Y", 0.7976, 0.2367, 0.7922], ["O", 0.6494, 0.9092, 0.3841], ["O", 0.608, 0.6466, 0.7965], ["O", 0.1134, 0.8049, 0.4399], ["O", 0.8925, 0.0664, 0.6715], ["O", 0.6153, 0.2381, 0.8413], ["O", 0.5672, 0.6196, 0.3636], ["O", 0.9567, 0.2171, 0.401], ["Si", 0.4657, 0.1136, 0.4382], ["Si", 0.9379, 0.745, 0.8806], ["Y", 0.3535, 0.3279, 0.6807], ["O", 0.3779, 0.3815, 0.3432], ["O", 0.5443, 0.3447, 0.2908], ["Y", 0.171, 0.8049, 0.5988], ["Y", 0.8974, 0.633, 0.473], ["Si", 0.0395, 0.0661, 0.3007], ["Y", 0.1246, 0.8452, 0.7869], ["O", 0.8642, 0.3217, 0.3346], ["O", 0.3861, 0.0273, 0.3022], ["O", 0.7268, 0.6665, 0.2773], ["Y", 0.096, 0.5596, 0.8559], ["Y", 0.5201, 0.5287, 0.274], ["O", 0.9203, 0.9141, 0.2883], ["O", 0.1695, 0.1208, 0.2601], ["O", 0.6336, 0.1176, 0.7229], ["Si", 0.2711, 0.1097, 0.5853], ["Y", 0.2063, 0.6674, 0.4759], ["O", 0.7822, 0.4074, 0.5087], ["O", 0.4544, 0.8806, 0.6483], ["O", 0.3374, 0.3382, 0.7769], ["O", 0.3096, 0.6126, 0.8921], ["O", 0.842, 0.448, 0.6315], ["O", 0.4989, 0.6188, 0.5628], ["O", 0.3762, 0.0612, 0.6095], ["O", 0.1033, 0.6355, 0.7706], ["O", 0.2402, 0.6787, 0.379], ["O", 0.8005, 0.5168, 0.3938], ["O", 0.0067, 0.5107, 0.4393], ["Y", 0.6611, 0.7437, 0.5021], ["Y", 0.5089, 0.0004, 0.5593], ["Y", 0.0122, 0.9516, 0.6755], ["O", 0.2153, 0.1458, 0.8612], ["O", 0.0388, 0.131, 0.4919], ["O", 0.1245, 0.2666, 0.7088], ["O", 0.1585, 0.9817, 0.5486], ["Si", 0.9861, 0.2324, 0.6755], ["Y", 0.5855, 0.44, 0.3898], ["O", 0.0761, 0.7613, 0.3135], ["Y", 0.0154, 0.5549, 0.3464], ["Y", 0.6639, 0.9662, 0.678], ["O", 0.4544, 0.2175, 0.7194], ["O", 0.5015, 0.1532, 0.5041], ["Y", 0.085, 0.9791, 0.4519], ["Si", 0.5504, 0.8862, 0.4359], ["O", 0.5147, 0.412, 0.869], ["Y", 0.4086, 0.2036, 0.8125], ["O", 0.5911, 0.729, 0.6846], ["O", 0.3782, 0.6039, 0.2799], ["O", 0.1388, 0.6133, 0.6493], ["O", 0.9358, 0.3159, 0.7157], ["Si", 0.9814, 0.2817, 0.3363], ["Y", 0.5968, 0.3875, 0.5399], ["Si", 0.5575, 0.7226, 0.7523], ["O", 0.0226, 0.9788, 0.7656], ["O", 0.5708, 0.4234, 0.6334], ["O", 0.891, 0.7135, 0.8114], ["Y", 0.3229, 0.1791, 0.3239], ["O", 0.3267, 0.808, 0.5469], ["O", 0.971, 0.1628, 0.2958], ["O", 0.1203, 0.4238, 0.3307], ["O", 0.6383, 0.9503, 0.4951], ["O", 0.8222, 0.6131, 0.9117], ["O", 0.5823, 0.2365, 0.4024], ["O", 0.3482, 0.2609, 0.5592], ["O", 0.4509, 0.7246, 0.4493], ["Y", 0.8092, 0.3224, 0.4309], ["Y", 0.9779, 0.4453, 0.5673], ["Y", 0.3605, 0.6644, 0.6102], ["O", 0.7378, 0.6162, 0.5369], ["O", 0.9313, 0.2753, 0.5], ["O", 0.1621, 0.4232, 0.815], ["H", 0.8348, 0.432, 0.2663], ["H", 0.2904, 0.5675, 0.2629], ["H", 0.477, 0.0486, 0.2947], ["H", 0.6117, 0.3255, 0.2766], ["H", 0.1556, 0.068, 0.8839], ["H", 0.5218, 0.4033, 0.9094], ["H", 0.3648, 0.6979, 0.9106], ["H", 0.6226, 0.2217, 0.8809]]}, "definitions": "The barrier for holes is the channel's valence edge less the insulator's, and that for electrons is the insulator's conduction edge less the channel's. By our own rule, the glass's valence edge passes over one filled level for every 20 anions, which in oxides usually puts it 0.2 to 0.7 eV under the highest, and with nitrogen can put it further. Its conduction edge passes over up to as many empty levels that are spread over fewer than ten atoms.", "run_times": ["r²SCAN and HSE06 on the channel in our DFT code, 2 runs (3 to 12 atoms): 10 to 58 s each on 16 vCPUs (AMD EPYC).", "melt, quench and vibrations of the glass with PET-MAD, 6 runs (104 atoms): 2,905 to 3,006 s each on 4 vCPUs (AMD EPYC).", "r²SCAN relaxation of the glass in our DFT code, 6 runs (104 atoms): 149 to 583 s each on 16 vCPUs (AMD EPYC, Intel Xeon).", "levels of the glass in our DFT code, once with HSE06 and twice with dielectric-dependent PBE0, 6 runs (104 atoms): 224 to 432 s each on 16 vCPUs (AMD EPYC, Intel Xeon).", "melt and quench of the film with PET-MAD, 16 runs (129 atoms): 1,687 to 2,812 s each on 4 vCPUs (AMD EPYC).", "relaxation of the sheet on the film with PET-MAD and D3, 16 runs (165 atoms): 258 to 658 s each on 4 vCPUs (AMD EPYC, Intel Xeon).", "r²SCAN+rVV10 relaxation of the stack in our DFT code, 16 runs (165 atoms): 58 to 245 s each on 16 vCPUs (AMD EPYC, Intel Xeon)."]}